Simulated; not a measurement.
{"formula": "In6GaBi2", "space_group": "C2/m", "property": "electric field gradients and quadrupole couplings", "method": {"name": "r²SCAN+rVV10", "program": "dft", "known_error": "In our tests on 74 crystals, 83 quadrupole couplings of various elements lay typically 10% from the measured ones, and within 25% four times in five, though small ones can be far off."}, "notes": ["The gradients are for atoms at rest. Vzz is the tensor's principal value of largest size. A coupling is the size of eQVzz/h, for the isotope's tabulated quadrupole moment Q (Stone, IAEA, INDC(NDS)-0833, 2021, and for Bi arXiv:2503.19488). A site's number counts its element's sites in the structure's order. The gradients are calculated with harder PAW data than usual, which can change the gradients at elements other than Bi by about a tenth.", "Spin–orbit coupling is left out, which can move the gradients at and beside In and Bi. In our tests it moved some heavy elements' by next to nothing, and Bi's in Bi₂Se₃ by over half."], "caution": "Some of these results are doubtful; see the notes after them.", "structure": {"cell": {"a": 13.069, "b": 4.388, "c": 9.93, "beta": 121.06}, "sites": [["In", "4i", 0.0163, 0, 0.6966], ["In", "4i", 0.343, 0, 0.0373], ["In", "4i", 0.3567, 0, 0.3984], ["Ga", "2a", 0, 0, 0], ["Bi", "4i", 0.341, 0, 0.7229]], "relaxed_in": "r²SCAN+rVV10", "starting_structure": "a calculated one from the Alexandria database"}, "values": {"sites": {"In1": {"Vzz_1e21_V_per_m2": 4.36, "asymmetry": 0.87, "isotope": "115In", "quadrupole_coupling_size_MHz": 81.3, "highest_NQR_line_MHz": 12.7}, "In2": {"Vzz_1e21_V_per_m2": 4.77, "asymmetry": 0.36, "isotope": "115In", "quadrupole_coupling_size_MHz": 89.1, "highest_NQR_line_MHz": 14.7}, "In3": {"Vzz_1e21_V_per_m2": 6.37, "asymmetry": 0.04, "isotope": "115In", "quadrupole_coupling_size_MHz": 119, "highest_NQR_line_MHz": 19.8}, "Ga": {"Vzz_1e21_V_per_m2": 2.96, "asymmetry": 0.8, "isotope": "69Ga", "quadrupole_coupling_size_MHz": 12.2, "highest_NQR_line_MHz": 6.73}, "Bi": {"Vzz_1e21_V_per_m2": -11.6, "asymmetry": 0.8, "Vzz_axis": "along b", "isotope": "209Bi", "quadrupole_coupling_size_MHz": 119, "highest_NQR_line_MHz": 18.7}}}, "ground_state": {"method": "r²SCAN+rVV10", "program": "dft", "energy_above_hull_meV_per_atom": 67, "magnetic_order": "none"}, "notes_on_the_results": {"notes": ["At Bi, a coarser mesh of k-points changes the gradient by 6%.", "By Löwdin's projections, Bi's p orbital along the axis of Vzz holds 1.06 electrons, and the two across it 1.01 each on average. These counts move charge from anions to cations, so they compare only between sites with like neighbours, and to about 0.03 electron. In our tests an imbalance of under 0.2 electron followed the gradient poorly.", "At In1, In2, In3 and Ga, a coarser mesh of k-points may change the gradient by up to a quarter, or by 0.04 × 10²¹ V/m² where it is small.", "Where the asymmetry is near 1, Vzz's sign and axis say little.", "The remaining notes are on the crystal's structure and ground state.", "The crystal's relaxation moved far from the starting structure."]}, "run_times": {"this_property": ["r²SCAN+rVV10 single point with electric field gradients, 2 runs (9 atoms, 800 eV cutoff): 78 s (1,701 k-points) and 78 s (800 k-points) on 16 vCPUs (AMD EPYC).", "r²SCAN+rVV10 single point (9 atoms, 432 k-points): 14 s on 16 vCPUs (AMD EPYC).", "Together these used 45 vCPU-minutes."]}}